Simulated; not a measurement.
{"formula": "AgCu2SnF8", "space_group": "C2/m", "property": "plasma frequency and Fermi velocity", "method": {"name": "r²SCAN+U (U = 3 eV on Cu)", "program": "The DFT code and BoltzTraP2 26.3.1", "known_error": "In our tests on 28 metals, its plasma frequencies missed the measured ones by 13% in the median and were mostly too high, most of all in the magnets Fe and FeSn, at 1.7 and 2.6 times the measured."}, "notes": ["BoltzTraP2 interpolated the bands from 951 irreducible k-points. The sums over the Fermi surface are at 300 K, without spin–orbit coupling. The plasma frequency is Drude's, unscreened. All electrons are taken to have one mean free path λ, which isn't calculated. Correlations that make electrons heavier are left out.", "These figures depend on the U, and this method can leave a real Mott insulator metallic.", "These are the figures of the magnetic order that is given, and can change much with that order.", "The remaining notes are on the crystal's structure and ground state.", "r²SCAN+U can choose the wrong magnetic order, or give one to a crystal that really has none."], "caution": "The crystal's structure or ground state is in some doubt; see the notes after the results.", "structure": {"cell": {"a": 7.09, "b": 6.799, "c": 7.127, "beta": 100.35}, "sites": [["Ag", "2a", 0, 0, 0], ["Cu", "4i", 0.4762, 0, 0.7761], ["Sn", "2c", 0, 0, 0.5], ["F", "4i", 0.2846, 0, 0.5319], ["F", "4i", 0.3199, 0, 0.0042], ["F", "8j", 0.0189, 0.2023, 0.7016]], "relaxed_in": "r²SCAN+U (U = 3 eV on Cu)", "starting_structure": "a calculated one from the Alexandria database"}, "values": {"plasma_frequency_eV": 0.68, "rms_fermi_velocity_1e5_m_per_s": 0.68, "resistivity_times_mean_free_path_1e-16_ohm_m2": 77.5, "lowest_plasma_frequency_eV": 0.39, "highest_plasma_frequency_eV": 0.89, "resistivity_times_mean_free_path_along_best_axis_1e-16_ohm_m2": 48.3, "resistivity_times_mean_free_path_along_worst_axis_1e-16_ohm_m2": 188, "spin_polarisation_of_current_percent": -100}, "ground_state": {"method": "r²SCAN+U", "program": "dft", "energy_above_hull_meV_per_atom": 106, "magnetic_order": "ferromagnetic"}, "notes_on_the_results": {"notes": ["The plasma frequency is 0.89 eV along b, 0.67 at 6° from the normal to the ab plane and 0.39 at 6° from a, with a root mean square of 0.68.", "The resistivity times λ is 48.3 × 10⁻¹⁶ Ω m² along b, 78.9 at 5° from the normal to the ab plane and 188 at 5° from a, with a harmonic mean of 77.5.", "The mean plasma frequency is 0.00 eV for the majority spin and 0.68 eV for the minority spin, which add in squares. In these sums the two spins have 0.00 and 0.55 states per eV and atom. With one relaxation time, the current's spin polarisation is 100%, in favour of the minority spin.", "The remaining notes are on the crystal's structure and ground state.", "The ground state's Fermi level lies about 0.3 eV above a gap of about 0.9 eV, with 1 electron between them for every 12 atoms, and about 0.2 eV below a gap of about 0.4 eV, with 1 hole between them for every 12 atoms.", "The crystal comes out as a metal with its U, which suits insulators: a U favours moments, and an order of charges or orbitals that would open a gap can be missed."]}, "run_times": {"this_property": ["r²SCAN+U single point with band energies, 6 runs (12 atoms, 600 k-points, spin-polarised): from 32 s (bands at 141 k-points) to 52 s (bands at 475 k-points) on 16 vCPUs (AMD EPYC), summing to 4.0 min.", "BoltzTraP2, band interpolation and Boltzmann transport, 3 runs (12 atoms, 2 bands): from 3 s (141 irreducible k-points) to 6 s (951 irreducible k-points) on 4 vCPUs (AMD EPYC), summing to 12 s.", "Together these used 65 vCPU-minutes."]}}